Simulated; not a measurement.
{"formula": "Zr6CO", "space_group": "P-31c", "property": "surface energy and work function", "of": {"face": "(1 0 -1 1)", "terminations": ["Zr, with Zr at 0.35 Å beneath it as cut", "O, with Zr at 0.62 Å beneath it as cut"]}, "method": {"name": "r²SCAN on a slab", "program": "dft", "known_error": "In our r²SCAN tests, work functions were 0.2 eV too low on average and up to 0.7 (37 faces of 16 crystals), and five elements' mean surface energies within 21% of measurement; compounds' are untested."}, "notes": ["The surface stress is rough: in our test on one face of a metal, it went from 0.8 to 1.9 N/m with the mesh and the thickness.", "The cut isn't flat, but goes round some atoms.", "The cut breaks 40.6 Zr–Zr (3.19 to 3.42 Å), 6.0 Zr–O (2.29 Å) and 1.5 Zr–C (2.28 Å) bonds per nm², for the two new faces together.", "The slab's two sides differ, so its energy and stress are their means, and any pair of numbers is in the order of the terminations.", "The slab is bare and stoichiometric. A learned potential (PET-OMat) chose its cut and starting positions, from which r²SCAN relaxed it, with its middle held. A reconstruction may have been missed, and no other thickness was tried."], "values": {"mean_surface_energy_J_per_m2": 1.92, "work_function_eV": [3.29, 3.29], "mean_tensile_surface_stress_averaged_over_directions_N_per_m": 1.7, "outer_atoms_move_out_from_slab_middle_A": [{"Zr": -0.2}, {"O": -0.28}]}, "structure": {"cell": {"a": 5.696, "c": 10.587}, "sites": [["Zr", "12i", 0.0146, 0.3362, 0.1242], ["C", "2c", "1/3", "2/3", 0.25], ["O", "2b", 0, 0, 0]], "relaxed_in": "r²SCAN", "starting_structure": "a calculated one from the Alexandria database", "slab": {"atoms": 48, "thickness_A": 13.4, "surface_cell": {"a": 5.7, "b": 12.02, "gamma": 76.3}}}, "ground_state": {"method": "r²SCAN", "program": "dft", "energy_above_hull_meV_per_atom": 40, "magnetic_order": "none"}, "notes_on_the_results": {"notes": ["Another cut of this face gives 1.91 J/m², as the mean of its two sides."]}, "run_times": {"this_property": ["The learned potential PET-OMat, first guess at the structure, which DFT may not use (16 atoms): 10 s on 4 vCPUs (AMD EPYC).", "The learned potential PET-OMat, screening and relaxations of candidate slabs, 3 runs (at most 112 atoms): from 58 s (1 face) to 3.9 min (14 faces) on 16 vCPUs, summing to 6.0 min.", "r²SCAN relaxation in a fixed cell, 6 runs (cell with vacuum): from 16 s (16 atoms, 49 k-points, 5 steps) to 3.3 min (48 atoms, 21 k-points, 8 steps) on 16 vCPUs (Intel Xeon), summing to 14 min.", "r²SCAN single point, 10 runs: from 20 s (16 atoms, 100 k-points, cell with vacuum) to 3.3 min (48 atoms, 50 k-points, cell with vacuum) on 16 vCPUs (Intel Xeon), summing to 18 min.", "Together these used 10 vCPU-hours.", "These runs were for 6 cuts of its faces together."]}}